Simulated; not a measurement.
{"formula": "Sr4CaTe5", "space_group": "I4/mmm", "property": "Seebeck coefficient against doping and temperature", "of": {"carriers": "electrons"}, "method": {"name": "Boltzmann equation at a constant relaxation time, on r²SCAN's bands with spin–orbit coupling and without rVV10", "program": "The DFT code and BoltzTraP2 26.3.1", "known_error": "In our only tests with gaps over 1 eV in r²SCAN, on three oxides and TiCoSb, whose gaps reach 2.2 eV, it fell short of all 14 measured coefficients, typically by a third. Our checks add no k-points between the lines that a note describes, so a value can occasionally be off by several times what they show, above all where many bands cross near an edge, as in a supercell."}, "notes": ["Each mass is that of one parabolic band with as many electrons and the same conductivity or Seebeck coefficient.", "The values without an axis are for grains of all orientations side by side.", "While one sign of carrier conducts, the coefficient depends on how the relaxation time changes with energy, and not on its length. The second set of values has scattering in proportion to the density of states, which in doped crystals missed measurements by more, nearly always falling short, and sometimes had the wrong sign.", "The highest power factor is sought among the dopings of 10¹⁷ to 10²¹ per cm³ that give the coefficient the carriers' own sign, and leave the Fermi level within 0.5 eV of the gap.", "Doping only moves the Fermi level in the static crystal's bands, which is crude at 10²¹ per cm³. Phonon drag and polarons are left out, and whether the crystal can be so doped or so heated isn't calculated.", "The remaining notes are on the crystal's structure and ground state.", "The gap in r²SCAN+rVV10 is typically 20 to 30% too narrow, by our tests.", "With spin–orbit coupling a gap in r²SCAN+rVV10 is usually too narrow, so it needn't be nearer the real one than the gap without."], "structure": {"cell": {"a": 4.676, "c": 33.005}, "sites": [["Sr", "4e", 0, 0, 0.199], ["Sr", "4e", 0, 0, 0.4011], ["Ca", "2a", 0, 0, 0], ["Te", "2b", 0, 0, 0.5], ["Te", "4e", 0, 0, 0.0974], ["Te", "4e", 0, 0, 0.3002]], "relaxed_in": "r²SCAN+rVV10", "starting_structure": "a calculated one from the Alexandria database"}, "values": {"net_doping_per_cm3": [1e+18, 1e+19, 1e+20, 1e+21], "seebeck_coefficient_microvolt_per_K": {"300 K": [-482, -287, -113, -28], "600 K": [-571, -373, -185, -54], "900 K": [-624, -426, -234, -80]}, "seebeck_coefficient_with_scattering_by_density_of_states_microvolt_per_K": {"300 K": [-435, -243, -84, -15], "600 K": [-525, -328, -145, -31], "900 K": [-576, -378, -188, -48]}, "seebeck_coefficient_by_axis_microvolt_per_K": {"a": {"300 K": [-482, -287, -114, -29], "600 K": [-571, -374, -186, -57], "900 K": [-624, -426, -234, -83]}, "c": {"300 K": [-484, -288, -110, -26], "600 K": [-570, -372, -185, -49], "900 K": [-624, -426, -234, -74]}}, "conductivity_over_relaxation_time_1e18_per_ohm_m_s": {"300 K": [0.077, 0.76, 7.4, 65], "600 K": [0.073, 0.73, 7.1, 63], "900 K": [0.07, 0.7, 6.9, 62]}, "conductivity_over_relaxation_time_by_axis_1e18_per_ohm_m_s": {"a": {"300 K": [0.08, 0.8, 7.7, 66], "600 K": [0.076, 0.76, 7.5, 66], "900 K": [0.073, 0.73, 7.2, 65]}, "c": {"300 K": [0.07, 0.7, 6.7, 61], "600 K": [0.066, 0.66, 6.4, 58], "900 K": [0.063, 0.63, 6.2, 55]}}, "undoped_seebeck_coefficient_microvolt_per_K": {"900 K": -332}, "undoped_seebeck_coefficient_with_scattering_by_density_of_states_microvolt_per_K": {"900 K": -249}, "undoped_seebeck_coefficient_by_axis_microvolt_per_K": {"a": {"900 K": -317}, "c": {"900 K": null}}, "undoped_conductivity_over_relaxation_time_1e18_per_ohm_m_s": {"900 K": 0.00011}, "undoped_conductivity_over_relaxation_time_by_axis_1e18_per_ohm_m_s": {"a": {"900 K": 0.00012}, "c": {"900 K": 9.7e-05}}, "undoped_carriers_of_each_sign_per_cm3": {"900 K": 990000000000000.0}, "fermi_level_above_the_conduction_band_bottom_eV": {"300 K": [-0.08, -0.01, 0.08, 0.37], "600 K": [-0.21, -0.09, 0.05, 0.36], "900 K": [-0.37, -0.19, 0.01, 0.35]}, "conductivity_mass_in_electron_masses": {"300 K": [0.37, 0.37, 0.38, 0.44], "600 K": [0.39, 0.39, 0.4, 0.45], "900 K": [0.4, 0.4, 0.41, 0.46]}, "seebeck_mass_in_electron_masses": {"300 K": [0.92, 0.92, 0.9, 0.94], "600 K": [0.91, 0.91, 0.91, 0.92], "900 K": [0.92, 0.92, 0.92, 0.93]}, "highest_power_factor_over_relaxation_time_1e10_W_per_m_K2_s": {"300 K": 9.7, "600 K": 26, "900 K": 47}, "doping_at_that_power_factor_per_cm3": {"300 K": 6e+19, "600 K": 2e+20, "900 K": 4e+20}, "seebeck_coefficient_at_that_power_factor_microvolt_per_K": {"300 K": -144, "600 K": -132, "900 K": -136}, "gap_of_these_bands_eV": 1.8}, "ground_state": {"method": "r²SCAN+rVV10", "program": "dft", "energy_above_hull_meV_per_atom": 10, "magnetic_order": "none"}, "notes_on_the_results": {"notes": ["The bands have a gap of 1.80 eV, against a gap of 2.07 eV without spin–orbit coupling.", "The sums count the calculated bands' states within 1.2 eV of the band edges, with BoltzTraP2's limit on the Fermi function's argument (fd._FD_XMAX) set to 60. For the second set, our script finds the mean squared velocity at each energy in bins of 0.005 meV, on up to eight randomly shifted k-meshes.", "BoltzTraP2 interpolated the bands from 491 k-points that symmetry leaves distinct, and misses further points near the edges by about 1 meV. The crystal's lattice planes lie up to 16.5 Å apart, so each k-point near a band edge was put on a line of 16 across the zone, at right angles to those planes. As a check, the sums were repeated with lines of half as many, and with a Fourier series that is smoother from one line to the next, each time with other random shifts. That changes the given tables of Seebeck coefficients and conductivities by 5% or less, with a coefficient's size taken as at least 86 μV/K and at most 500. Any that it changes by over 5%, or doesn't give, is null, as is an axis's coefficient wherever its conductivity is. So is any mass or power factor that rests on one, or itself changes by over 10%, or whose best doping isn't settled.", "The undoped values hang on the gap, and the coefficient above all on the assumption that electrons and holes have the same relaxation time. At 900 K they hold only for a perfect crystal, since a real one's defects can outnumber so few carriers. At 300 and 600 K so few carriers cross the gap that they aren't given."]}, "run_times": {"this_property": ["r²SCAN single point, 2 runs (10 atoms): 10 s (25 k-points) and 18 s (128 k-points) on 4 vCPUs (AMD EPYC).", "r²SCAN single point with band energies, 2 runs (10 atoms, 25 k-points): 14 s (bands at 29 k-points) and 26 s (bands at 49 k-points) on 4 vCPUs (AMD EPYC).", "r²SCAN+SOC single point with band energies, 4 runs (10 atoms, 25 k-points): from 11 s (bands at 21 k-points) to 35 s (bands at 77 k-points) on 16 vCPUs, summing to 1.9 min.", "r²SCAN+SOC single point with band energies, 2 runs (10 atoms, 25 k-points, bands at 172 k-points): 47 s to 3.4 min each on 16 vCPUs.", "BoltzTraP2, band interpolation and Boltzmann transport, 3 runs (10 atoms, 14 bands): from 38 s to 44 s (both of those: 491 irreducible k-points) on 4 vCPUs (AMD EPYC), summing to 2.0 min.", "Together these used 1.8 vCPU-hours."]}}